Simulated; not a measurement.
{"property": "core-level binding energies and their shifts (XPS)", "surface": "bare RuAl(110)", "species": "S (sulfur atom), adsorbed whole. It is bonded to 1 Al and 2 Ru of the surface, in a hollow with no atom of the next layer beneath it.", "structure_from": "r²SCAN+rVV10 in our DFT code relaxed it, after a search with a learned potential. It's the lowest structure found in which the adsorbate stays whole, and its reactions, which may lead lower, weren't searched for. In that functional it lies at -5.51 eV from the clean slab and the free adsorbate.", "series": ["Core levels after adsorption of single atoms on bare RuAl(110), changing the element", "Core levels after adsorption of S on bare silicides and aluminides, changing the compound"], "slab": "The slab was cut from the bulk crystal, with 4 atomic layers. The lowest 2 are held at the bulk's places. Here its cell has 32 Ru, 32 Al and S in all, on 1.00 nm², which makes 1.00 of the added species per nm².", "definition": "A binding energy is the energy that takes one electron out of that atom's core shell, with the other electrons relaxed and the nuclei held, as in the main line of an X-ray photoelectron spectrum (XPS). It counts from the Fermi level. For a shift from a gas, the clean face's work function is added. A shift is this line less the other, so that a positive one is a higher binding energy. Its initial-state part is the change in the depth of the shell's Kohn–Sham level without a hole, and its final-state part is the rest, which is negative where the hole is better screened. Satellites, multiplets and vibrations are left out.", "method": "Plane-wave PAW DFT in VASP 6.6.1, in r²SCAN, RPBE and PBEsol, all on that one structure, with a cutoff of 450 eV, real-space projectors, Gaussian smearing of 0.15 eV, a Γ-centred 3×3 mesh, and the Coulomb kernel cut off across the vacuum. The PAW files are Ru, Al_GW and S_GW. Each energy is the difference of two self-consistent total energies, with and without the hole (ΔSCF). The hole is spherical and has no spin, and the rest of the core is frozen. The runs have no spin. The electron goes to the Fermi level. Our own classical correction, for a charge and its mirror image with the calculated dipole, takes out the repulsion of the hole's periodic images. Charges are Bader's, from critic2, and count the hole's own. They're only a rough guide to a shift, since a hole makes its atom's basin swell, and the border between two atoms of one element moves easily. So a species' gain of Bader electrons overstates what the hole draws from the slab, most of all where its atom is bonded to the surface. A bond here is a distance within about 0.4 Å of the sum of two covalent radii.", "scale": "The calculation gives only differences, so each functional is made to match one measured line of each element, which no shift depends on: S 2p3/2 at 170.2 eV in H2S gas (as given by Jolly, 1980); Ru 3d5/2 at 280 eV from the Fermi level in ruthenium (as given by the X-Ray Data Booklet); Al 2p3/2 at 72.7 eV from the Fermi level in aluminium (as given by Preobrajenski et al., 2021).", "known_errors": "Our lab check was on faces of metals, clean and with atoms or small molecules. r²SCAN missed 19 measured shifts of the substrate's own top atoms by 0.07 eV on average, or 20% of their mean size (RPBE by 0.06 eV and PBEsol by 0.06 eV), and by 0.1 at most, and had the right sign in 15 of the 15 of 0.2 eV or more. It missed 34 binding energies by 0.20 eV on average, or 0.05% (RPBE by 0.26 eV and PBEsol by 0.27 eV), and by 0.7 at most. In a change of those from one species or surface to another it missed by 0.29 eV, or 23% of the changes' mean size. That met our own marks. It had no case like this one, with such a species on this sort of substrate, so these values' errors may be larger. The scale of Ru and Al is set in a metallic crystal, and carries over to other materials less well. On such scales r²SCAN's binding energies of gases were off from measurements by -0.1 to +0.1 eV for Sn, -1.2 to -0.3 eV for Ti, -1.1 to -0.3 eV for Cr, +0.3 to +0.4 eV for Fe and +0.2 to +0.9 eV for Co (at most 0.3%), and no other element was tested. A distance between such a line and another element's has that error too, and shifts between like compounds should be surer. On the molecules by which we chose the PAW files, r²SCAN's shifts differed on average from those of all-electron PySCF, whose whole core relaxes, by 0.29 eV for S (6%; 6 molecules; 0.05 eV in the final-state part alone), 0.34 eV for Ru (5%; 3 molecules; 0.07 eV in the final-state part alone) and 0.15 eV for Al (6%; 6 molecules; 0.09 eV in the final-state part alone). In tests on Al, Cu or Ru, a line moved by 0.02 eV on average and 0.07 at most with the holes twice as far apart, at the same coverage (6 holes, in PBEsol); by 0.01 eV on average and 0.02 at most with a finer k-mesh (6 holes, in PBEsol); by 0.04 eV on average and 0.14 at most with a cutoff of 600 eV and exact projectors (6 holes, in r²SCAN). At the top of a tall species the holes' distance moved one by 0.11 eV. No thicker slab of a metal was tested. No shift of a surface species from a free molecule was checked against measurements, and such a one also has the error of the face's vacuum level. The lines are for this coverage, and include the field of the species in the other cells. In three PBEsol tests outside metals, a quarter of the coverage moved a line by 0.14 to 0.37 eV, or 14 to 27% of the species' change to the vacuum level. A line also depends on its structure: bonds 0.02 Å shorter moved one molecule's Hf 4f by 0.22 eV.", "substrate": {"about": "Its own lines are of a hole in a supercell of 128 atoms of the bulk crystal, at the slab's calculated lattice. The scales' crystals have lattices of their own, so even a pure metal's line can differ a little from the one that sets its scale.", "binding_energy_eV": {"Ru 3d5/2": {"r²SCAN": 278.67, "RPBE": 278.71, "PBEsol": 278.68}, "Al 2p3/2": {"r²SCAN": 71.62, "RPBE": 71.71, "PBEsol": 71.67}}, "clean_face's_work_function_eV": {"r²SCAN": 4.75, "RPBE": 4.58, "PBEsol": 4.8}, "work_function_with_the_species_in_r²SCAN_eV": 4.88}, "lines": [{"line": "S 2p3/2", "atom": "S1", "which_is": "S, bonded to 2 Ru and Al of the surface", "atoms_like_it_with_itself": 1, "bond_lengths_ang": {"surface Ru": [2.26, 2.26], "surface Al": [2.4]}, "height_over_the_clean_face's_outermost_heavy_atom_ang": 1.7, "binding_energy_eV": {"r²SCAN": 161.3, "RPBE": 161.39, "PBEsol": 161.49}, "shifts": [{"from": "free H2S's S bonded to 2 H", "eV": {"r²SCAN": -4.15, "RPBE": -4.23, "PBEsol": -3.91}, "initial-state_part_in_r²SCAN_eV": 0.63, "final-state_part_in_r²SCAN_eV": -4.78}], "in_r²SCAN": {"bader_charge_without_and_with_the_hole_e": [-0.75, -0.63], "species'_gain_of_bader_electrons_with_the_hole": 0.88, "correction_for_the_hole's_images_already_included_eV": 0.0}}, {"line": "Ru 3d5/2", "atom": "Ru2", "which_is": "surface Ru bonded to 6 Al and 4 Ru, and to S of the species", "atoms_like_it_with_itself": 2, "bond_lengths_ang": {"Al": [2.54, 2.6, 2.62, 2.63, 2.66, 2.69], "Ru": [2.9, 3.0, 3.01, 3.06], "species S": [2.26]}, "height_over_the_clean_face's_outermost_heavy_atom_ang": 0.1, "binding_energy_eV": {"r²SCAN": 278.99, "RPBE": 279.0, "PBEsol": 278.98}, "shifts": [{"from": "the substrate's own line", "eV": {"r²SCAN": 0.32, "RPBE": 0.29, "PBEsol": 0.29}, "initial-state_part_in_r²SCAN_eV": 0.4, "final-state_part_in_r²SCAN_eV": -0.08}], "in_r²SCAN": {"bader_charge_without_and_with_the_hole_e": [-1.36, -1.3], "correction_for_the_hole's_images_already_included_eV": 0.0}}, {"line": "Al 2p3/2", "atom": "Al3", "which_is": "surface Al bonded to 6 Ru and 3 Al, and to S of the species", "atoms_like_it_with_itself": 1, "bond_lengths_ang": {"Ru": [2.54, 2.54, 2.56, 2.56, 2.69, 2.69], "Al": [2.91, 3.0, 3.0], "species S": [2.4]}, "height_over_the_clean_face's_outermost_heavy_atom_ang": 0.0, "binding_energy_eV": {"r²SCAN": 72.19, "RPBE": 72.25, "PBEsol": 72.23}, "shifts": [{"from": "the substrate's own line", "eV": {"r²SCAN": 0.57, "RPBE": 0.54, "PBEsol": 0.56}, "initial-state_part_in_r²SCAN_eV": 0.7, "final-state_part_in_r²SCAN_eV": -0.13}], "in_r²SCAN": {"bader_charge_without_and_with_the_hole_e": [1.9, 0.61], "correction_for_the_hole's_images_already_included_eV": 0.0}}], "agreement_of_the_functionals": {"shifts_whose_sign_they_agree_on": 3, "shifts_whose_sign_they_disagree_on": 0, "their_mean_span": "0.13 eV, or 7% of the shifts' mean size"}, "clean_face's_top_atoms'_binding_energies_in_r²SCAN_eV": ["Ru bonded to 6 Al and 4 Ru, 0.0 Å deep: 278.53", "Al bonded to 6 Ru and 4 Al, 0.0 Å deep: 71.71", "Al bonded to 8 Ru and 6 Al, 2.1 Å deep: 71.68", "Ru bonded to 8 Al and 6 Ru, 2.1 Å deep: 278.81"], "structure": {"about": "In Å, with z along the outward normal. The atoms with lines are numbered, and the rest of the species and the slab's nearest atoms follow.", "cell_ang": [[11.907, 0.0, 0.0], [-5.954, 8.42, 0.0], [0.0, 0.0, 18.0]], "atoms": ["S1 0.00 0.00 0.00", "Ru2 1.53 -0.49 -1.60", "Al3 0.00 1.72 -1.67", "Ru -1.53 -0.49 -1.60", "Ru 1.49 3.77 -1.68", "Ru -1.49 3.77 -1.68", "Al 2.95 -2.59 -1.67", "Ru 1.49 1.61 -3.75", "Ru -1.49 1.61 -3.75", "Al 3.00 1.66 -1.69", "Al 0.00 -2.61 -1.70", "Al 0.00 -0.49 -3.74", "Al 3.00 -0.48 -3.81", "Ru 4.42 -0.48 -1.68", "Al 0.00 3.73 -3.78", "Al -3.00 1.66 -1.69", "Ru 1.49 -2.58 -3.77"]}, "run_times": ["the ground state of a slab in VASP, in PBEsol and then RPBE and then r²SCAN (65 atoms): 947 s on 16 vCPUs (AMD EPYC).", "a core hole of a slab in VASP, in PBEsol and then RPBE and then r²SCAN, 3 runs (65 atoms): 632 to 1,033 s each on 16 vCPUs (AMD EPYC, Intel Xeon)."]}